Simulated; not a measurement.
{"formula": "Ni2MnGa", "space_group": "I4/mmm", "property": "electric field gradients and quadrupole couplings", "method": {"name": "r²SCAN", "program": "our DFT code", "known_error": "In our tests on 74 crystals, none a known magnet or with a U, 83 quadrupole couplings lay typically 10% from the measured ones, but small ones can be far off, and in four salts with nearly degenerate d orbitals Fe's Mössbauer splittings were mostly 1.6 to 3 times too large."}, "notes": ["The gradients are for atoms at rest. Vzz is the tensor's principal value of largest size. A coupling is the size of eQVzz/h, for the isotope's tabulated quadrupole moment Q (Stone, IAEA, INDC(NDS)-0833, 2021).", "The gradient at Ni is less sure than the known error says. In our repeats of gradients over 0.3 × 10²¹ V/m² that passed our other checks, our DFT code's and VASP's sizes differed by over a quarter at 17 of 48 sites of Ni and 12 of 44 of Ir, against 4% of all others.", "The gradients are those of the magnetic state, whose order, uneven filling of the orbitals or slight distortion can give a site a gradient or an asymmetry that the structure's symmetry forbids. Where it makes a site's atoms differ, the largest is given. An NQR line leaves out the hyperfine field of that order, which would split it.", "The remaining notes are on the crystal's structure and ground state.", "r²SCAN can give a metal moments that are too large, or that the real one lacks, and can choose the wrong order."], "caution": "Some of these results are doubtful; see the notes after them.", "structure": {"cell": {"a": 3.88, "c": 6.371}, "sites": [["Ni", "4d", 0, 0.5, 0.25], ["Mn", "2a", 0, 0, 0], ["Ga", "2b", 0, 0, 0.5]], "relaxed_in": "r²SCAN", "starting_structure": "a calculated one from the Materials Project"}, "values": {"sites": {"Ni": {"Vzz_1e21_V_per_m2": -1.98, "asymmetry": 0.0, "isotope": "61Ni", "quadrupole_coupling_size_MHz": 7.76, "highest_NQR_line_MHz": 3.88}, "Mn": {"Vzz_1e21_V_per_m2": -0.23, "asymmetry": 0.0, "isotope": "55Mn", "quadrupole_coupling_size_MHz": 1.82, "highest_NQR_line_MHz": 0.546}, "Ga": {"Vzz_1e21_V_per_m2": 0.83, "asymmetry": 0.0, "Vzz_axis": "along c", "isotope": "69Ga", "quadrupole_coupling_size_MHz": 3.42, "highest_NQR_line_MHz": 1.71}}}, "ground_state": {"method": "r²SCAN", "program": "our DFT code", "energy_above_hull_meV_per_atom": 0, "magnetic_order": "ferromagnetic"}, "notes_on_the_results": {"notes": ["By Löwdin's projections, Ga's p orbital along the axis of Vzz holds 0.99 electrons, and the two across it 0.98 each on average. These counts move charge from anions to cations, so they compare only between sites with like neighbours, and to about 0.03 electron. So small an imbalance says little about the gradient.", "At Ni and Mn, a coarser mesh of k-points may change the gradient by up to a quarter, or by 0.04 × 10²¹ V/m² where it is small."]}, "run_times": {"this_property": ["Our DFT code, r²SCAN single point with electric field gradients, 2 runs (4 atoms, spin-polarised): 45 s (8,192 k-points) and 52 s (21,296 k-points) on 16 vCPUs (AMD EPYC).", "Our DFT code, r²SCAN single point (4 atoms, 17×17×17 k-mesh, spin-polarised): 72 s on 4 vCPUs (Intel Xeon).", "Together these used 31 vCPU-minutes."]}}